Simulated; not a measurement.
{"formula": "Tl2HgPaBr6", "space_group": "P1", "property": "electric field gradients and quadrupole couplings", "method": {"name": "r²SCAN+rVV10", "program": "dft", "known_error": "These runs use the DFT code's usual PAW data, as the ground state did."}, "notes": ["The gradients are for atoms at rest. Vzz is the tensor's principal value of largest size. A coupling is the size of eQVzz/h, for the isotope's tabulated quadrupole moment Q (Stone, IAEA, INDC(NDS)-0833, 2021). A site's number counts its element's sites in the structure's order.", "Spin–orbit coupling is left out, which can move the gradients at and beside Tl, Hg and Pa. In our tests it moved some heavy elements' by next to nothing, and Bi's in Bi₂Se₃ by over half.", "We haven't compared a gradient at Tl1, Tl2 and Hg with measurement, so the known error doesn't cover it.", "The gradients are those of the magnetic state, whose order, uneven filling of the orbitals or slight distortion can give a site a gradient or an asymmetry that the structure's symmetry forbids. Where it makes a site's atoms differ, the largest is given. An NQR line leaves out the hyperfine field of that order, which would split it.", "The remaining notes are on the crystal's structure and ground state.", "Few compounds of Pa have been made, so a missing competing phase is likelier than usual.", "A partly filled 5f shell has several states in r²SCAN, and a calculation can end in one that is up to 0.1 eV per atom above the lowest, with another gap and another ranking of the magnetic orders.", "r²SCAN puts the filled 5f levels of protactinium too high and the empty ones too low, so the real gap may be much wider than r²SCAN's, as it was by 1.5 to 2 eV in our tests of three dioxides.", "With spin–orbit coupling a gap in r²SCAN+rVV10 is usually too narrow, so it needn't be nearer the real one than the gap without.", "r²SCAN+rVV10 can choose the wrong magnetic order, or give one to a crystal that really has none."], "caution": "Some of these results are doubtful; see the notes after them.", "values": {"sites": {"Tl1": {"Vzz_1e21_V_per_m2": 5.08, "asymmetry": 0.57}, "Tl2": {"Vzz_1e21_V_per_m2": 10.5, "asymmetry": 0.27}, "Hg": {"Vzz_1e21_V_per_m2": -5.95, "asymmetry": 0.11, "Vzz_axis": "at 78° to its shortest bond (to Tl)", "isotope": "201Hg", "quadrupole_coupling_size_MHz": 55.7, "highest_NQR_line_MHz": 27.9}, "Pa": {"Vzz_1e21_V_per_m2": null}, "Br1": {"Vzz_1e21_V_per_m2": -10.3, "asymmetry": 0.39, "isotope": "79Br", "quadrupole_coupling_size_MHz": 77.0, "highest_NQR_line_MHz": 39.4}, "Br2": {"Vzz_1e21_V_per_m2": -8.2, "asymmetry": 0.19, "isotope": "79Br", "quadrupole_coupling_size_MHz": 61.2, "highest_NQR_line_MHz": 30.8}, "Br3": {"Vzz_1e21_V_per_m2": -7.05, "asymmetry": 0.75, "isotope": "79Br", "quadrupole_coupling_size_MHz": 52.6, "highest_NQR_line_MHz": 28.7}, "Br4": {"Vzz_1e21_V_per_m2": -6.48, "asymmetry": 0.45, "isotope": "79Br", "quadrupole_coupling_size_MHz": 48.3, "highest_NQR_line_MHz": 25.0}, "Br5": {"Vzz_1e21_V_per_m2": 8.1, "asymmetry": 0.9, "isotope": "79Br", "quadrupole_coupling_size_MHz": 60.5, "highest_NQR_line_MHz": 34.1}, "Br6": {"Vzz_1e21_V_per_m2": -8.2, "asymmetry": 0.37, "isotope": "79Br", "quadrupole_coupling_size_MHz": 61.2, "highest_NQR_line_MHz": 31.3}}}, "structure": {"cell": {"a": 6.675, "b": 9.403, "c": 7.57, "alpha": 68.76, "beta": 63.51, "gamma": 59.39}, "sites": [["Tl", "1a", 0, 0, 0], ["Tl", "1a", 0.6208, 0.2956, 0.6854], ["Hg", "1a", 0.4147, 0.2534, 0.1929], ["Pa", "1a", 1.0069, 0.7175, 0.6017], ["Br", "1a", 0.2805, 0.654, 0.8388], ["Br", "1a", 0.4494, 0.556, 0.3171], ["Br", "1a", 0.5893, -0.0818, 0.8754], ["Br", "1a", 0.7566, 0.7716, 0.3604], ["Br", "1a", 1.0066, 0.3971, 0.7929], ["Br", "1a", 1.0586, 0.0213, 0.3889]], "relaxed_in": "r²SCAN+rVV10", "starting_structure": "a calculated one from the Alexandria database"}, "ground_state": {"method": "r²SCAN+rVV10", "program": "dft", "energy_above_hull_meV_per_atom": 80, "magnetic_order": "ferromagnetic", "kind_of_order_is_decided_in_this_method": false}, "notes_on_the_results": {"notes": ["In 10²¹ V/m², Vzz comes out as +13.6 (asymmetry 0.23) at Pa. That isn't given as a value, since the f shell may be partly filled, and this calculation can't be relied on for which of its orbitals are filled.", "Where the asymmetry is near 1, Vzz's sign and axis say little.", "The remaining notes are on the crystal's structure and ground state.", "The crystal's relaxation moved far from the starting structure.", "The ground state's moments on protactinium are the spins alone, without the orbital moments that spin–orbit coupling brings. The real moments on protactinium, and their order, may be quite different, or they may vanish.", "The magnetic order is undecided, since the lowest states are too close to rank with confidence.", "The gap depends on the order: in r²SCAN+rVV10 and on the same k-points, another state, with opposed spins and no net moment, has a gap that is 0.05 eV wider."]}, "run_times": {"this_property": ["r²SCAN+rVV10 single point with electric field gradients (10 atoms, 120 k-points, spin-polarised): 4.7 min on 4 vCPUs (Intel Xeon)."]}}